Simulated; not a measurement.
{"formula": "TiRh", "space_group": "P4/mmm", "property": "the elastic constants, and the bulk, shear and Young's moduli, in HSE06", "method": {"name": "small strains in HSE06, starting from the crystal as relaxed in HSE06", "program": "dft", "run_in": "HSE06", "in_general": "The crystal is relaxed in HSE06, with D3 dispersion if its ground state is in HSE06+D3 or has layers, chains or molecules, and strained slightly along each independent direction, in its magnetic order. Each cell's atoms are relaxed on a coarse k-mesh, and r²SCAN's change of stress on a fine one corrects for that, except in magnetic, correlated or nearly gapless insulators. The moduli are Hill's means at 0 K. The DFT code relaxes the crystal and each strained cell's atoms, and gives the stresses. Our own scripts combine them and fit the constants.", "caveats": ["Those differ slightly, which adds to the error of any difference between the runs, and can by itself fail a check."]}, "caution": "Some of these results are doubtful; see the notes after them.", "values": {"bulk_modulus_in_HSE06_in_GPa": null, "shear_modulus_in_HSE06_in_GPa": null, "Young's_modulus_in_HSE06_in_GPa": null}, "structure": {"cell": {"a": 2.931, "c": 3.4}, "sites": [["Ti", "1a", 0, 0, 0], ["Rh", "1d", 0.5, 0.5, 0.5]], "relaxed_in": "HSE06", "starting_structure": "a calculated one from the Materials Project"}, "notes_on_the_results": {"notes": ["There are no reliable elastic constants in HSE06. A strained cell lies 1.0 meV per atom higher than it would if its stress were linear in the strain, so the stresses give no reliable elastic constants. That can happen where a strain lets an open shell's orbitals or spins settle into another state, or where the crystal is near an instability.", "A linear fit to the stresses all the same gives, in GPa, C₁₁ = 209, C₁₂ = 265, C₁₃ = 160, C₃₃ = 316, C₄₄ = 55.2, C₆₆ = 65.4 (atoms relaxed under strains of about 2%, x along a and y in the plane of a and b). By those the crystal would be mechanically unstable. These numbers may be far off, and don't count as results."]}, "run_times": {"this_calculation": ["r²SCAN relaxation in a fixed cell for the elastic constants, 10 runs (4 atoms, 6,875 k-points, spin-polarised, 1 step): 19 s to 2.2 min each on 16 vCPUs, summing to 9.2 min.", "HSE06 relaxation in a fixed cell for the elastic constants, 5 runs (4 atoms, 432 k-points, spin-polarised, 1 step): 2.7 to 6.8 min each on 16 vCPUs (AMD EPYC), summing to 26 min.", "r²SCAN single point for the elastic constants, 18 runs (4 atoms, spin-polarised): from 7 s (432 k-points) to 26 s (1,014 k-points) on 4 vCPUs, summing to 4.6 min.", "r²SCAN single point for the elastic constants, 10 runs (4 atoms, 6,875 k-points, spin-polarised): 11 to 82 s each on 16 vCPUs, summing to 7.2 min.", "HSE06 single point for the elastic constants, 4 runs (4 atoms, 1,014 k-points, spin-polarised): 6.2 to 31 min each on 16 vCPUs (AMD EPYC), summing to 74 min.", "Together these used 31 vCPU-hours."]}}